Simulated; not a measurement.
{"formula": "AgCuPu2O8", "space_group": "P-1", "property": "refractive index and optical absorption", "method": {"name": "r²SCAN by independent particles, moved to HSE06's gap, without excitons, local fields, phonons or spin–orbit coupling", "program": "dft", "known_error": "We have no test on magnets, and in our tests on 54 other crystals with direct gaps over 1.2 eV, it missed the refractive index measured below the gap by 3% on average."}, "notes": ["Spin–orbit coupling, which is left out, splits a partly filled f shell, and may change the gap and this spectrum markedly.", "HSE06 can hold up moments and open a false gap in a compound of more than divalent copper that is really a metal.", "The onsets share the error of HSE06's gap. We have no test on such magnets, and in our tests on four magnetic dioxides of actinides HSE06 missed the measured gap by 0.3 eV on average.", "The remaining notes are on the crystal's structure and ground state.", "r²SCAN binds monovalent Cu in oxides too weakly against divalent Cu and the metal, by about 0.1 eV for each Cu atom in our test against measurement. So it makes Cu₂O unstable against CuO and Cu, though the real one is stable.", "A partly filled 5f shell has several states in r²SCAN, and a calculation can end in one that is up to 0.1 eV per atom above the lowest, with another gap and another ranking of the magnetic orders. An order of the 5f electrons can distort a crystal far more here than it really does: in our tests it strained a cubic one by 3.5%.", "r²SCAN puts the filled 5f levels of plutonium too high and the empty ones too low, so the real gap may be much wider than r²SCAN's, as it was by 1.5 to 2 eV in our tests of three dioxides.", "r²SCAN can choose the wrong magnetic order, or give one to a crystal that really has none."], "caution": "Some of these results are doubtful; see the notes after them.", "structure": {"cell": {"a": 4.659, "b": 4.694, "c": 7.106, "alpha": 86.94, "beta": 85.93, "gamma": 88.14}, "sites": [["Ag", "1a", 0, 0, 0], ["Cu", "1b", 0, 0, 0.5], ["Pu", "2i", 0.4953, 0.4941, 0.2554], ["O", "2i", 0.2018, 0.224, 0.2862], ["O", "2i", 0.2107, 0.2418, 0.7608], ["O", "2i", 0.3099, 0.7206, 0.4958], ["O", "2i", 0.3341, 0.711, 0.995]], "relaxed_in": "r²SCAN", "starting_structure": "a calculated one from the Alexandria database"}, "values": {"refractive_index_at_long_wavelengths": 2.87, "electronic_permittivity": 8.26, "refractive_index_at_589_nm": 3.83, "refractive_index_at_589_nm_by_polarisation": {"at 45° from a": 2.81, "at 44° from b": 3.26, "at 47° from a": 5.27}, "birefringence_at_long_wavelengths": 0.471, "birefringence_at_589_nm": 2.458, "abbe_number": null, "onset_of_direct_absorption_at_1_per_μm_eV": 1.84, "onset_above_band_gap_eV": 0.0, "onset_of_direct_absorption_at_10_per_μm_eV": 1.86, "direct_absorption_at_589_nm_per_μm": 21, "efficiency_of_an_ideal_solar_cell_0.5_μm_thick_by_direct_absorption_percent": 26.3}, "ground_state": {"method": "r²SCAN", "program": "dft", "energy_above_hull_meV_per_atom": 97, "magnetic_order": "antiferromagnetic", "kind_of_order_is_decided_in_this_method": false}, "notes_on_the_results": {"notes": ["Every transition is moved up by 1.28 eV, which makes the least direct gap 1.84 eV, as in HSE06. That is also its band gap, to within 0.02 eV.", "The transition across r²SCAN's least direct gap is weak: its Kane energy 2|p|²/m is 0.08 eV, as a mean over polarisations. No transition at that point up to 3.0 eV higher has a mean Kane energy of 1 eV. But absorption is strong just above that gap, so the transition across the least direct gap doesn't describe the edge.", "The polarisations' onsets lie close together: their spread, from where one reaches 1 per μm to where all do, is 0.04 eV.", "Up to 9 eV, the mean ε₂, smoothed by 0.1 eV, has peaks of 8.6 at 2.2 eV, 7.9 at 3.0 eV and 6.6 at 5.4 eV.", "Light of 589 nm lies above the direct gap, so the index there is the real part of a complex one, which we haven't tested and which can change fast with the wavelength. The mean index doesn't rise from 656 nm to 486, where it is 4.08 and 2.63, so it has no Abbe number.", "The mean indices, the absorption, its onsets and the efficiency are from n and k averaged over the three principal polarisations, whose permittivities are the eigenvalues of the complex tensor. The electronic permittivity is the mean of those eigenvalues in the static limit, and so needn't be the mean index squared. At 589 nm the three polarisations have indices of 2.86, 3.40 and 5.21, and coefficients 4πk/λ of 2.7, 11 and 48 per μm. The principal polarisations aren't all linear here, so their indices differ from those of linear ones, which give the birefringence. Where the polarisations differ much, a real film or powder can be far from their mean, depending on its grains' size and orientation.", "Sunlight (AM1.5G) offers 18.8 mA/cm² above the band gap of 1.83 eV, of which a film 500 nm thick on a mirror, with no reflection at its front, absorbs 18.7. With only the radiative loss of a perfect absorber with that gap, a film's efficiency would be 26.3%. That is as uncertain as the absorption near the edge.", "The shift exceeds the gap that it corrects, so the strength of the absorption near the edge is uncertain. Where that absorption is strong, the index is uncertain too, even at long wavelengths. In a magnet one shift for all transitions is crude, and those within an ion's own shell, which colour many such crystals, are missing. With Pu, spin–orbit coupling could lower the edge by anything from almost nothing to about 1.2 eV, and no value from this spectrum is corrected for that. If p, d or f levels of Pu form a band edge, spin–orbit coupling mixes them, which can brighten a weak or forbidden transition, though not one that parity forbids. r²SCAN misplaces the f levels of Pu, so the transitions from or to them are unreliable.", "The remaining notes are on the crystal's structure and ground state.", "The crystal's relaxation began in space group Cmmm with 12 atoms in the primitive cell, and didn't keep that symmetry.", "The ground state's moments on plutonium are the spins alone, without the orbital moments that spin–orbit coupling brings. The real moments on plutonium, and their order, may be quite different, or they may vanish.", "Against the structure on which the magnetic orders were first compared, the lowest one's relaxation strains the crystal by up to 4.9% and shifts atoms by up to 0.21 Å."]}, "run_times": {"this_property": ["HSE06 single point with band energies, 2 runs (24 atoms, 30 k-points, bands at 10 k-points, spin-polarised): 14 min each on 16 vCPUs (AMD EPYC).", "PBEsol+U single point, 2 runs (24 atoms, 8 k-points, spin-polarised): 20 to 33 s each on 4 vCPUs (Intel Xeon).", "PBEsol+U search for the lowest filling of the orbitals (24 atoms, 8 k-points, spin-polarised, light settings): 91 s on 4 vCPUs (AMD EPYC).", "r²SCAN single point with independent-particle optics, 2 runs (24 atoms, 120 k-points, spin-polarised): 90 s (1 k-point for the optics, 79 empty bands) and 35 min (117 empty bands, k·p interpolation between the k-points) on 16 vCPUs (Intel Xeon).", "Together these used 17 vCPU-hours."]}}